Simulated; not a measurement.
{"formula": "Zr3Ti13", "space_group": "Amm2", "property": "electric field gradients and quadrupole couplings", "method": {"name": "r²SCAN", "program": "dft", "known_error": "In our tests on 74 crystals, 83 quadrupole couplings of various elements lay typically 10% from the measured ones, and within 25% four times in five, though small ones can be far off."}, "notes": ["The gradients are for atoms at rest. Vzz is the tensor's principal value of largest size. A coupling is the size of eQVzz/h, for the isotope's tabulated quadrupole moment Q (Stone, IAEA, INDC(NDS)-0833, 2021). A site's number counts its element's sites in the structure's order."], "caution": "Some of these results are doubtful; see the notes after them.", "values": {"sites": {"Zr1": {"Vzz_1e21_V_per_m2": 4.81, "asymmetry": 0.5, "isotope": "91Zr", "quadrupole_coupling_size_MHz": 20.5, "highest_NQR_line_MHz": 5.88}, "Zr2": {"Vzz_1e21_V_per_m2": -2.83, "asymmetry": 0.45, "isotope": "91Zr", "quadrupole_coupling_size_MHz": 12.1, "highest_NQR_line_MHz": 3.49}, "Ti1": {"Vzz_1e21_V_per_m2": 1.72, "asymmetry": 0.44, "Vzz_axis": "along b", "isotope": "49Ti", "quadrupole_coupling_size_MHz": 10.3, "highest_NQR_line_MHz": 2.16}, "Ti2": {"Vzz_1e21_V_per_m2": 1.48, "asymmetry": 0.11, "Vzz_axis": "along b", "isotope": "49Ti", "quadrupole_coupling_size_MHz": 8.83, "highest_NQR_line_MHz": 1.89}, "Ti3": {"Vzz_1e21_V_per_m2": 1.11, "asymmetry": 0.53, "Vzz_axis": "along b", "isotope": "49Ti", "quadrupole_coupling_size_MHz": 6.6, "highest_NQR_line_MHz": 1.37}, "Ti4": {"Vzz_1e21_V_per_m2": 2.3, "asymmetry": 0.22, "Vzz_axis": "along b", "isotope": "49Ti", "quadrupole_coupling_size_MHz": 13.7, "highest_NQR_line_MHz": 2.93}, "Ti5": {"Vzz_1e21_V_per_m2": 2.63, "asymmetry": 0.12, "Vzz_axis": "at 24° to its shortest bond (to Zr)", "isotope": "49Ti", "quadrupole_coupling_size_MHz": 15.7, "highest_NQR_line_MHz": 3.36}, "Ti6": {"Vzz_1e21_V_per_m2": 2.14, "asymmetry": 0.21, "Vzz_axis": "at 30° to its shortest bond (to Ti)", "isotope": "49Ti", "quadrupole_coupling_size_MHz": 12.8, "highest_NQR_line_MHz": 2.73}, "Ti7": {"Vzz_1e21_V_per_m2": 1.94, "asymmetry": 0.2, "Vzz_axis": "along b", "isotope": "49Ti", "quadrupole_coupling_size_MHz": 11.6, "highest_NQR_line_MHz": 2.48}}}, "structure": {"cell": {"a": 6.003, "b": 9.493, "c": 10.371}, "sites": [["Zr", "2a", 0, 0, 0], ["Zr", "4c", 0.2545, 0, 0.2614], ["Ti", "2a", 0, 0, 0.51], ["Ti", "2b", 0.5, 0, 0.0016], ["Ti", "2b", 0.5, 0, 0.5096], ["Ti", "4c", 0.2511, 0, 0.7488], ["Ti", "4d", 0, 0.2449, 0.8346], ["Ti", "4e", 0.5, 0.2398, 0.8419], ["Ti", "8f", 0.2554, 0.2445, 0.5866]], "relaxed_in": "r²SCAN", "starting_structure": "a calculated one from the Alexandria database"}, "ground_state": {"method": "r²SCAN", "program": "dft", "energy_above_hull_meV_per_atom": 56, "magnetic_order": "none"}, "notes_on_the_results": {"notes": ["At Zr1 and Zr2, a coarser mesh of k-points may change the gradient by up to a quarter, or by 0.04 × 10²¹ V/m² where it is small."]}, "run_times": {"this_property": ["r²SCAN single point with electric field gradients, 2 runs (16 atoms): 27 s (648 k-points) and 30 s (288 k-points) on 16 vCPUs."]}}